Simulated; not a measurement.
{"formula": "K2YUS4", "space_group": "P2/m", "property": "Bader charges", "method": {"name": "r²SCAN+rVV10, with Bader's analysis of the density", "program": "our DFT code", "known_error": "In our tests on over 100 crystals, our DFT code's and VASP's mean charges of an element differed by 0.01 e in the median, and by about 0.3 e at most, in perchlorates, where our DFT code's match a calculation with all the electrons."}, "notes": ["A Bader charge is not an oxidation state: in a salt it's usually smaller, and in an alloy it also counts how the atoms share the space.", "Our own script averages the atoms' charges, and gives any maximum of the density on a bond between two like atoms of a non-metal or metalloid to those atoms.", "Electrons between the atoms, as in an electride, count as an atom's unless the density has a maximum there.", "The values leave out spin–orbit coupling.", "The remaining notes are on the crystal's structure and ground state.", "A partly filled 5f shell has several states in r²SCAN, and a calculation can end in one that is up to 0.1 eV per atom above the lowest, with another gap and another ranking of the magnetic orders.", "The ground state's moments on uranium are the spins alone, without the orbital moments that spin–orbit coupling brings. The real moments on uranium, and their order, may be quite different, or they may vanish.", "r²SCAN puts the filled 5f levels of uranium too high and the empty ones too low, which can close a gap, and then makes its magnetic order unreliable.", "r²SCAN+rVV10 can give a metal moments that are too large, or that the real one lacks, and can choose the wrong order."], "caution": "The crystal's structure or ground state is in some doubt; see the notes after the results.", "values": {"mean_charges_e": {"K": 0.8, "Y": 2.01, "U": 1.93, "S": -1.39}, "mean_basin_volumes_Å3": {"K": 20.7, "Y": 14.8, "U": 21.4, "S": 32.8}}, "structure": {"cell": {"a": 7.083, "b": 4.057, "c": 7.64, "beta": 107.84}, "sites": [["K", "1a", 0, 0, 0], ["K", "1e", 0.5, 0.5, 0], ["Y", "1f", 0, 0.5, 0.5], ["U", "1g", 0.5, 0, 0.5], ["S", "2m", 0.2308, 0, 0.7059], ["S", "2n", 0.2586, 0.5, 0.2924]], "relaxed_in": "r²SCAN+rVV10", "starting_structure": "a calculated one from the Alexandria database"}, "ground_state": {"method": "r²SCAN+rVV10", "program": "our DFT code", "energy_above_hull_meV_per_atom": 8, "magnetic_order": "ferromagnetic", "kind_of_order_is_decided_in_this_method": false}, "notes_on_the_results": {"notes": ["The remaining notes are on the crystal's structure and ground state.", "The magnetic order is undecided, since the lowest states are too close to rank with confidence."]}, "run_times": {"this_property": ["Our DFT code, r²SCAN+rVV10 single point with Bader charges (8 atoms, 576 k-points, spin-polarised): 2.9 min on 16 vCPUs (Intel Xeon)."]}}